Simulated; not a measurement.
{"formula": "CaLuGaO4", "space_group": "Pnma", "property": "relaxed structure and formation energy", "method": {"name": "r²SCAN", "program": "dft", "known_error": "On oxides and halides in our tests, it missed measured formation enthalpies by 0.07 eV per atom and volumes by 1% on average. Its competing phases and elements may have used any of our builds. Put on one zero, their energies agreed within 0.13 meV per atom in nine of ten, but about one magnetic run in fifty ended in another state."}, "notes": ["A learned potential took the relaxation's first steps, and DFT finished it. No distortion of lower symmetry was looked for, except any that an order of spins or orbitals brings, so the crystal may be unstable against one.", "The hull is built from a list of measured and predicted phases of these elements, in the same method. Most of those were relaxed by a learned potential and then loosely by DFT, which in a few left the potential's cell as it was.", "A label such as O1 counts that element's sites, in the structure's order.", "The formation energy is relative to fcc Ca, hcp Lu (ferromagnetic in r²SCAN, unlike the real metal; the moments lower that metal by about 25 meV per Lu atom), α-Ga and O₂ molecules.", "Our list of phases has no other structure of this formula, so none was compared.", "The gap in r²SCAN is typically 20 to 30% too narrow, by our tests."], "structure": {"cell": {"a": 11.199, "b": 6.47, "c": 5.262}, "sites": [["Ca", "4a", 0, 0, 0], ["Lu", "4c", 0.2223, 0.25, 0.4982], ["Ga", "4c", 0.4005, 0.25, 0.944], ["O", "4c", 0.0528, 0.25, 0.7004], ["O", "4c", 0.3968, 0.25, 0.2862], ["O", "8d", 0.1731, 0.5301, 0.2713]], "relaxed_in": "r²SCAN", "before_relaxation": {"source": "a guess, made by putting other elements into another crystal's structure, and relaxing or resizing it with learned potentials", "space_group": "Pnma", "cell": {"a": 11.195, "b": 6.468, "c": 5.262}, "sites": [["Ca", "4a", 0, 0, 0], ["Lu", "4c", 0.2225, 0.25, 0.4989], ["Ga", "4c", 0.4005, 0.25, 0.9439], ["O", "4c", 0.0529, 0.25, 0.7007], ["O", "4c", 0.3966, 0.25, 0.2862], ["O", "8d", 0.1729, 0.53, 0.2712]]}}, "values": {"formation_energy_eV_per_atom": -3.081, "energy_above_hull_meV_per_atom": 0, "cohesive_energy_eV_per_atom": 6.03, "band_gap_eV": 3.96, "gap_is_direct": true, "least_direct_gap_eV": 3.96, "density_g_per_cm3": 6.08, "volume_Å3_per_atom": 13.62, "magnetic_order": "none", "dimensions_of_bonding": 3, "is_polar": false, "nearest_neighbours_Å": {"Ga–O": 1.8, "Lu–O": 2.18, "Ca–O": 2.28}, "neighbours": {"Ca": "6 O (2 at 2.28, 2 at 2.33 and 2 at 2.42 Å) [CaO₆ octahedron, angles 75 to 105°]", "Lu": "6 O at 2.18 to 2.34 Å [LuO₆ octahedron, angles 75 to 108°]", "Ga": "4 O (1 at 1.80, 1 at 1.87 and 2 at 1.88 Å) [GaO₄ tetrahedron, angles 98 to 118°]", "O1": "1 Ga at 1.87 Å, 1 Lu at 2.18 Å and 2 Ca at 2.33 Å", "O2": "1 Ga at 1.80 Å, 1 Lu at 2.25 Å and 2 Ca at 2.28 Å", "O3": "1 Ga at 1.88 Å, 2 Lu at 2.24 and 2.34 Å and 1 Ca at 2.42 Å"}, "shortest_distances_of_other_pairs_Å": {"Ca–Ga": 3.05, "Lu–Ga": 3.08, "Ca–Ca": 3.23, "Ca–Lu": 3.51, "Ga–Ga": 3.97}, "lowest_mixture_of_other_formulas": [{"formula": "Ca3Ga4O9", "space_group": "Cmm2", "share_of_atoms": 0.571, "formation_energy_eV_per_atom": -2.57, "structure_is_from": "the Materials Project"}, {"formula": "Lu2O3", "space_group": "Ia-3", "share_of_atoms": 0.357, "formation_energy_eV_per_atom": -3.86, "structure_is_from": "the Materials Project"}, {"formula": "CaO", "space_group": "Fm-3m", "share_of_atoms": 0.071, "formation_energy_eV_per_atom": -3.219, "structure_is_from": "the Materials Project"}], "energy_above_that_mixture_meV_per_atom": -4}, "notes_on_the_results": {"notes": ["Through its 6 O, Ca shares edges with 2 Ca, 2 Lu and 2 Ga, and corners with 4 Lu and 2 Ga. Through its 6 O, Lu shares edges with 2 Ca and 1 Ga, and corners with 4 Ca, 4 Lu (Lu–O–Lu 134°) and 4 Ga. Through its 4 O, Ga shares edges with 2 Ca and 1 Lu, and corners with 2 Ca and 4 Lu.", "The relaxed crystal is itself among the listed phases, one built by analogy with a form of CaLaGaO₄.", "No moments survive from a start with parallel spins.", "The band gap is direct, at Γ."]}, "run_times": {"relaxation_and_ground_state": ["The learned potential PET-MAD, first guess at the structure, which DFT may not use (28 atoms): 13 s on 4 vCPUs (AMD EPYC).", "r²SCAN single point (28 atoms, 24 k-points, spin-polarised): 53 s on 4 vCPUs (Intel Xeon).", "r²SCAN single point (28 atoms, 108 k-points): 26 s on 16 vCPUs (Intel Xeon).", "r²SCAN relaxation (28 atoms, 24 k-points, 4 steps): 15 s on 16 vCPUs (Intel Xeon).", "r²SCAN single point with band energies (28 atoms, 24 k-points, bands at 54 k-points): 25 s on 16 vCPUs (Intel Xeon).", "r²SCAN single point with band energies (28 atoms, 24 k-points, bands at 4 k-points): 23 s on 4 vCPUs (Intel Xeon).", "Together these used 24 vCPU-minutes."]}}